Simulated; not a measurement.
{"reaction": "SiMeCl3 + H2O → SiCl3(OH) + CH4", "what": "Exchange of Me in trichloro(methyl)silane with H2O, in the gas", "ligands": {"Me": "methyl", "OH": "hydroxo"}, "about": "Each species is calculated as one uncharged molecule in vacuum, in its lowest form found, whatever its form in a real solid, liquid or vapour. Molecules are chosen to fill series, and some have never been made.", "series": ["Exchange of X in SiCl3X with H2O, in the gas", "Exchange of Me in SiMeZ3 with H2O, in the gas", "Exchange of Me in SiMeCl3 with a co-reactant, in the gas"], "method": {"program": "Our DFT code, in Gaussian basis sets, with all electrons and scalar relativity (X2C).", "structures": "Shapes, conformers and spins were searched with the learned potential OrbMol-v2. The lowest few of each spin were then relaxed in PBE0-D3(BJ), which also gave the harmonic vibrations. That used x2c-TZVPPall on C and H, and the energies' basis on other atoms.", "energies": "Single points on those structures, each with a search for lower electronic states, in x2c-TZVPPall (quadruple zeta from K on) with added diffuse functions, and with no counterpoise correction. Open shells are unrestricted, and so is a singlet where that lowers it. Each species has the spin that is lowest in ωB97M-V, which is the main method. ωB97M(2) is a double hybrid.", "CCSD(T)": "On restricted Hartree–Fock orbitals, in x2c-TZVPPall, plus MP2's change on going to x2c-QZVPPall with added diffuse functions. Hf to Hg instead have cc-pwCVTZ-PP and cc-pwCVQZ-PP, with core potentials. The valence is correlated, with any shells just under it, and the rest is frozen. It isn't extrapolated to a complete basis.", "ωB97M-V in PySCF": "A repeat in a second code, PySCF, on the same structures, in def2-TZVPPD, which has core potentials beyond Kr and otherwise no relativity.", "thermal_terms": "An ideal gas at 1 bar, of rigid rotors with PBE0-D3(BJ)'s unscaled harmonic vibrations. The entropy of modes under about 100 cm⁻¹ is damped by Grimme's formula. Only one conformer counts, so entropies and free energies of floppy molecules are rough. All the methods share these terms, and the spin–orbit shift.", "charges_and_bond_orders": "Intrinsic charges and spin populations come from our DFT code's own form of intrinsic atomic orbitals, and bond orders are Wiberg–Mayer indices in similar orbitals.", "spin_orbit_coupling": "Only degenerate radicals' first-order lowering is counted, from their PBE0 orbitals, or for a free atom from our DFT code's built-in PBE atom."}, "check_against_measurements": "On 30 measured exchange enthalpies (nearly all the mean, per ligand, of replacing all of a centre's halides, methyls or hydrides with HF or water), ωB97M-V is off by a mean of 5 kJ/mol (11%), and passes the marks that were set beforehand. Its changes between like molecules are 19% off, and 58 of the 58 clear ones have the right sign. The other methods' mean errors are PBE0-D3(BJ) 15% on 32, r²SCAN-D4 10% on 32, ωB97M(2) 9.7%, CCSD(T) 7.6%. Cases that the two ωB97M functionals were probably fitted to don't count for those.", "check_of_the_search": "Of 139 random reactions that were searched again, with 2.5 times the effort and other random starts, 0 of 263 species and 2 of 32 saddles came out over 4 kJ/mol lower. The largest fall in a barrier was 41 kJ/mol (13%). The reaction enthalpies moved by a mean of 0.1 kJ/mol (0.04%). That leaves out 1 whose repeat hadn't ended.", "products_less_reactants": {"enthalpy_at_298_K_kJ_per_mol": {"ωB97M-V": -88.9, "PBE0-D3(BJ)": -82.1, "r²SCAN-D4": -93.5, "ωB97M(2)": -89.6, "CCSD(T)": -91.2, "ωB97M-V in PySCF": -89.2}, "agreement": "The 6 values agree on its sign. They span 11 kJ/mol, or 13% of ωB97M-V's.", "its_parts_kJ_per_mol": {"ωB97M-V electronic energy": -89.0, "spin–orbit shift": 0.0, "PBE0-D3(BJ) zero-point energy": 1.0, "heating to 298 K": -1.0}, "PBE0-D3(BJ)_entropy_at_298_K_J_per_mol_K": 0, "ωB97M-V_Gibbs_energy_at_1_bar_kJ_per_mol": {"298 K": -89, "500 K": -88, "700 K": -88}, "D3(BJ)_dispersion's_part_of_PBE0's_value_kJ_per_mol": 3.5}, "barrier": {"path": "One step, in the reactant's spin, in which one molecule of the co-reactant binds to the centre, and passes a hydrogen to the leaving ligand's donor atom. No other mechanism was searched, and one may be faster. Any complex of the two reactants isn't calculated here. Where a Lewis acid meets a base such as NH3 or H2O, the barrier from their complex can be higher by 100 kJ/mol or more.", "search": "It's the lowest found in 16 tries with the learned potential OrbMol-v2, refined in PBE0-D3(BJ). It was followed downhill to both sides in PBE0-D3(BJ) too.", "check_against_measurements": "This kind of step is unchecked, as the check had no such case. A check on 9 measured activation energies (of β-hydride elimination from alkyls of B, Al and Ga, and of the decay of SiH4, Si2H6 and GeH4) missed its marks, as only 5 gave a saddle in PBE0. With ωB97M-V added for such saddles, 9 of the same cases give one, and ωB97M-V is off by a mean of 10 kJ/mol (6.3%), and most on Si2H6, whose saddle lies under its products. Its changes between like molecules are 83% off, and too few are clear for a verdict.", "from_the_separate_reactants_to_the_saddle_without_tunnelling": {"enthalpy_at_298_K_kJ_per_mol": {"ωB97M-V": 185.1, "PBE0-D3(BJ)": 176.5, "r²SCAN-D4": 171.0, "ωB97M(2)": 193.5, "CCSD(T)": 195.1, "ωB97M-V in PySCF": 184.7}, "agreement": "The 6 values agree on its sign. They span 24 kJ/mol, or 13% of ωB97M-V's.", "its_parts_kJ_per_mol": {"ωB97M-V electronic energy": 193.5, "spin–orbit shift": 0.0, "PBE0-D3(BJ) zero-point energy": -2.5, "heating to 298 K": -5.9}, "PBE0-D3(BJ)_entropy_at_298_K_J_per_mol_K": -149, "ωB97M-V_Gibbs_energy_at_1_bar_kJ_per_mol": {"298 K": 229, "500 K": 260, "700 K": 291}, "D3(BJ)_dispersion's_part_of_PBE0's_value_kJ_per_mol": -8.8}, "saddle_in_PBE0-D3(BJ)": {"imaginary_wavenumber_cm⁻¹": 1316, "breaking": [{"bond": "O–H", "length_Å": 1.155, "order": 0.45}, {"bond": "Si–C", "length_Å": 2.132, "order": 0.47}], "forming": [{"bond": "C–H", "length_Å": 1.436, "order": 0.3}, {"bond": "Si–O", "length_Å": 1.778, "order": 0.52}], "moving_hydrogen's_intrinsic_charge_e": 0.38, "centre's_intrinsic_charge_e": 1.25, "atoms_Å": "Si 0.000 0.000 0.000; C 0.777 -1.318 -1.484; H 0.633 -2.371 -1.244; H 0.700 -1.179 -2.575; H 1.806 -1.044 -1.262; Cl 1.115 1.566 -0.755; Cl 0.834 -1.188 1.460; Cl -1.203 1.163 1.306; O -1.445 -0.421 -0.947; H -0.566 -0.820 -1.582; H -2.117 0.249 -1.127"}}, "rates": {"method": "Transition-state theory for this one path, with no tunnelling or recrossing, for a free precursor molecule in 100 Pa of the co-reactant. It's capped where the step or its reverse would outrun the collisions of hard spheres 5 Å across. Where the two bind by over about 90 kJ/mol, most of the precursor can be held as their complex, and reacts more slowly than this. It's the forward rate alone, in the high-pressure limit, so a small molecule at a reactor's pressure can be far slower, and a surface far faster. The rates aren't checked against measurements, and an error of 10 kJ/mol changes one 8-fold at 300 °C. The methods share their entropies, whose error can be tenfold too, and isn't in the spread.", "200 °C": {"log10_of_the_rate_per_s": {"ωB97M-V": -18.3, "PBE0-D3(BJ)": -17.3, "r²SCAN-D4": -16.7, "ωB97M(2)": -19.2, "CCSD(T)": -19.4}, "spread_across_methods_in_powers_of_ten": 2.7, "in_ωB97M-V": {"set_by": "the saddle", "ΔH_kJ_per_mol": 185, "log10_of_the_prefactor_of_exp(−ΔH/RT)_per_s": 2.2}}, "300 °C": {"log10_of_the_rate_per_s": {"ωB97M-V": -14.7, "PBE0-D3(BJ)": -13.9, "r²SCAN-D4": -13.4, "ωB97M(2)": -15.4, "CCSD(T)": -15.6}, "spread_across_methods_in_powers_of_ten": 2.2, "in_ωB97M-V": {"set_by": "the saddle", "ΔH_kJ_per_mol": 186, "log10_of_the_prefactor_of_exp(−ΔH/RT)_per_s": 2.3}}, "400 °C": {"log10_of_the_rate_per_s": {"ωB97M-V": -12.1, "PBE0-D3(BJ)": -11.4, "r²SCAN-D4": -11.0, "ωB97M(2)": -12.8, "CCSD(T)": -12.9}, "spread_across_methods_in_powers_of_ten": 1.9, "in_ωB97M-V": {"set_by": "the saddle", "ΔH_kJ_per_mol": 187, "log10_of_the_prefactor_of_exp(−ΔH/RT)_per_s": 2.4}}}, "species": [{"species": "SiMeCl3", "name": "trichloro(methyl)silane", "formula": "CH3Cl3Si", "spin": "singlet", "starts_relaxed": {"by the learned potential": 16, "by DFT, until clearly higher": 3}, "in_PBE0-D3(BJ)": {"bonds_to_the_centre": [{"ligand": "Me", "count": 1, "distances_Å": {"Si–C": 1.84}, "bond_order": 0.88, "relaxed_force_constant_N_per_m": 314, "ligand's_intrinsic_charge_e": -0.24}, {"ligand": "Cl", "count": 3, "distances_Å": {"Si–Cl": 2.04}, "bond_order": 0.89, "relaxed_force_constant_N_per_m": 287, "ligand's_intrinsic_charge_e": -0.31}], "angles_degrees": {"C–Si–Cl": [111], "Cl–Si–Cl": [108]}, "centre's_charge_e": {"intrinsic": 1.17, "Bader": 2.91}, "dipole_moment_D": 1.97, "highest_filled_level_eV": -9.18, "orbital_gap_eV": 8.76, "zero_point_energy_kJ_per_mol": 111.7, "entropy_at_298_K_J_per_mol_K": 350, "strongest_harmonic_infrared_bands_[cm⁻¹,km/mol]": [[449, 18], [580, 272], [764, 64], [813, 152], [1283, 27]], "atoms_Å": "Si 0.000 0.000 0.000; C 0.174 -1.254 -1.335; H 0.106 -2.258 -0.913; H -0.620 -1.124 -2.072; H 1.140 -1.140 -1.828; Cl 0.123 1.887 -0.764; Cl 1.474 -0.222 1.393; Cl -1.800 -0.192 0.939"}}, {"species": "H2O", "name": "water", "formula": "H2O", "smiles": "O", "spin": "singlet"}, {"species": "SiCl3(OH)", "name": "trichloro(hydroxy)silane", "formula": "HCl3OSi", "spin": "singlet", "starts_relaxed": {"by the learned potential": 24, "by DFT, until clearly higher": 3}, "in_PBE0-D3(BJ)": {"bonds_to_the_centre": [{"ligand": "Cl", "count": 2, "distances_Å": {"Si–Cl": 2.031}, "bond_order": 0.89, "relaxed_force_constant_N_per_m": 295, "ligand's_intrinsic_charge_e": -0.31}, {"ligand": "Cl", "count": 1, "distances_Å": {"Si–Cl": 2.017}, "bond_order": 0.92, "relaxed_force_constant_N_per_m": 316, "ligand's_intrinsic_charge_e": -0.29}, {"ligand": "OH", "count": 1, "distances_Å": {"Si–O": 1.616}, "bond_order": 0.81, "relaxed_force_constant_N_per_m": 520, "ligand's_intrinsic_charge_e": -0.42}], "angles_degrees": {"Cl–Si–Cl": [108, 110], "Cl–Si–O": [107, 111]}, "centre's_charge_e": {"intrinsic": 1.33, "Bader": 3.06}, "dipole_moment_D": 1.58, "highest_filled_level_eV": -9.34, "orbital_gap_eV": 8.69, "zero_point_energy_kJ_per_mol": 51.9, "entropy_at_298_K_J_per_mol_K": 352, "strongest_harmonic_infrared_bands_[cm⁻¹,km/mol]": [[287, 39], [611, 393], [828, 275], [963, 74], [3924, 135]], "atoms_Å": "Si 0.000 0.000 0.000; Cl 0.314 -1.390 -1.447; Cl -0.054 1.843 -0.818; Cl -1.779 -0.417 0.887; O 1.205 0.009 1.077; H 1.383 -0.793 1.570"}}, {"species": "CH4", "name": "methane", "formula": "CH4", "smiles": "C", "spin": "singlet"}], "run_times": ["search over shapes, conformers and spins, with the learned potential OrbMol-v2, 4 runs (3 to 8 atoms): 13 to 21 s each on 4 vCPUs (AMD EPYC).", "PBE0-D3(BJ) relaxations and vibrations, in our DFT code, 4 runs (3 to 8 atoms): 7 to 171 s each on 4 vCPUs (AMD EPYC).", "single points in four functionals, with PBE0's charges and bond orders, in our DFT code, 5 runs (3 to 11 atoms): 13 to 107 s each on 4 vCPUs (AMD EPYC).", "CCSD(T) in a triple-zeta basis, and MP2 in a quadruple-zeta one, in our DFT code, 2 runs (6 to 8 atoms): 13 to 34 s each on 8 vCPUs (AMD EPYC).", "CCSD(T) in a triple-zeta basis, and MP2 in a quadruple-zeta one, in our DFT code, 2 runs (3 to 5 atoms): 3 to 5 s each on 4 vCPUs (AMD EPYC).", "search for the saddle point, with the learned potential OrbMol-v2 (11 atoms): 177 s on 4 vCPUs (AMD EPYC).", "PBE0-D3(BJ) saddle search and vibrations, in our DFT code (11 atoms): 409 s on 4 vCPUs (AMD EPYC).", "CCSD(T) in a triple-zeta basis, and MP2 in a quadruple-zeta one, in our DFT code (11 atoms): 67 s on 16 vCPUs (AMD EPYC)."]}